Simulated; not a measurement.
{"series": "dissociative adsorption, as the site changes (reaction: SiH₃CH₃(g) → SiH₃* + CH₃*; crystal: Si; face: (001)-2×1; cover of the other sites: H; site's atoms: Si and Ge)", "what_changes": "the site", "about": "These values are gathered from the members' own records, and the series may have further members that aren't given here. A pair of members is compared in the methods that have both. The methods disagree on it if two put it in opposite orders, each by more than any stated margin, and it's otherwise too close to tell if one is within that margin. Signs are counted likewise. A percentage is null where the mean size is within the margin. Agreement between methods doesn't show that they're right.", "quantities": [{"quantity": "the barrier from the lowest earlier minimum on the surface to the saddle, in eV", "methods_and_checks": [{"for": ["at neighbouring atoms of two dimers in one row (bare Si and bare Ge)"], "about": "Plane-wave PAW DFT on slabs in the DFT code, with no zero-point terms. A learned potential proposed the structures, r²SCAN+rVV10 converged them, and any other method is a single point on those. This sort of step missed our check against measurements. Against 3 measured activation energies of hydrides' and HCl's sticking on Si(001) and Ge(001), with zero-point terms added and the lowest of our mechanisms for each, r²SCAN+rVV10 was off by 0.33 eV on average (98% of their mean size), and too low in each. On the same structures the error was 0.26 eV (77%) in HSE06-D3(BJ), 0.21 eV (62%) in rev-vdW-DF2, 0.19 eV (57%) in RPBE. An apparent activation energy of sticking is only a rough measure of the saddle's energy from the gas. RPBE has no dispersion term, so can put a state that dispersion binds, as it does a large adsorbed molecule, far too high. The methods' agreement is therefore also counted without it."}, {"for": ["at the two atoms of one dimer (bare Si and bare Ge)"], "about": "Plane-wave PAW DFT on slabs in the DFT code, with no zero-point terms. A learned potential proposed the structures, r²SCAN+rVV10 converged them, and any other method is a single point on those. This sort of step missed our check against measurements. Against 3 measured activation energies of hydrides' and HCl's sticking on Si(001) and Ge(001), with zero-point terms added and the lowest of our mechanisms for each, r²SCAN+rVV10 was off by 0.33 eV on average (98% of their mean size), and too low in each. On the same structures the error was 0.26 eV (77%) in HSE06-D3(BJ), 0.21 eV (62%) in rev-vdW-DF2, 0.19 eV (57%) in RPBE. An apparent activation energy of sticking is only a rough measure of the saddle's energy from the gas. RPBE has no dispersion term, so can put a state that dispersion binds, as it does a large adsorbed molecule, far too high. The methods' agreement is therefore also counted without it. A value “on a cluster” is a hybrid's on the slab, corrected to the named method on a cluster that is cut from it, and so isn't independent of that hybrid's."}], "members": [{"member": "at neighbouring atoms of two dimers in one row (bare Si and bare Ge)", "r²SCAN+rVV10": 1.11, "HSE06-D3(BJ)": 1.09, "rev-vdW-DF2": 1.17, "RPBE": 1.1}, {"member": "at the two atoms of one dimer (bare Si and bare Ge)", "r²SCAN+rVV10": 1.37, "CCSD(T) on a cluster": 1.46, "HSE06-D3(BJ)": 1.35, "rev-vdW-DF2": 1.36, "RPBE": 1.41, "ωB97M-V": 1.43}], "agreement": {"margin": 0.03, "all methods but RPBE and CCSD(T) on a cluster": {"on_each_member's_sign": {"agree": 2, "disagree": 0}, "on_each_pair's_order": {"agree": 1, "disagree": 0}}, "all methods": {"on_each_member's_sign": {"agree": 2, "disagree": 0}, "on_each_pair's_order": {"agree": 1, "disagree": 0}}, "HSE06-D3(BJ) against r²SCAN+rVV10": {"on_each_member's_sign": {"agree": 2, "disagree": 0}, "on_each_pair's_order": {"agree": 1, "disagree": 0}, "mean_difference": -0.02, "mean_absolute_difference_as_percent_of_the_mean_size": 1.6, "mean_absolute_difference_in_changes_between_members_as_percent_of_their_mean_size": 0.0}, "rev-vdW-DF2 against r²SCAN+rVV10": {"on_each_member's_sign": {"agree": 2, "disagree": 0}, "on_each_pair's_order": {"agree": 1, "disagree": 0}, "mean_difference": 0.025, "mean_absolute_difference_as_percent_of_the_mean_size": 2.8, "mean_absolute_difference_in_changes_between_members_as_percent_of_their_mean_size": 26.9}, "RPBE against r²SCAN+rVV10": {"on_each_member's_sign": {"agree": 2, "disagree": 0}, "on_each_pair's_order": {"agree": 1, "disagree": 0}, "mean_difference": 0.015, "mean_absolute_difference_as_percent_of_the_mean_size": 2.0, "mean_absolute_difference_in_changes_between_members_as_percent_of_their_mean_size": 19.2}}}, {"quantity": "the largest rise on the whole way from the reactants to the products, any desorption included, in eV", "methods_and_checks": [{"for": ["at neighbouring atoms of two dimers in one row (bare Si and bare Ge)"], "about": "Plane-wave PAW DFT on slabs in the DFT code, with no zero-point terms. A learned potential proposed the structures, r²SCAN+rVV10 converged them, and any other method is a single point on those. This sort of step missed our check against measurements. Against 3 measured activation energies of hydrides' and HCl's sticking on Si(001) and Ge(001), with zero-point terms added and the lowest of our mechanisms for each, r²SCAN+rVV10 was off by 0.33 eV on average (98% of their mean size), and too low in each. On the same structures the error was 0.26 eV (77%) in HSE06-D3(BJ), 0.21 eV (62%) in rev-vdW-DF2, 0.19 eV (57%) in RPBE. An apparent activation energy of sticking is only a rough measure of the saddle's energy from the gas. RPBE has no dispersion term, so can put a state that dispersion binds, as it does a large adsorbed molecule, far too high. The methods' agreement is therefore also counted without it."}, {"for": ["at the two atoms of one dimer (bare Si and bare Ge)"], "about": "Plane-wave PAW DFT on slabs in the DFT code, with no zero-point terms. A learned potential proposed the structures, r²SCAN+rVV10 converged them, and any other method is a single point on those. This sort of step missed our check against measurements. Against 3 measured activation energies of hydrides' and HCl's sticking on Si(001) and Ge(001), with zero-point terms added and the lowest of our mechanisms for each, r²SCAN+rVV10 was off by 0.33 eV on average (98% of their mean size), and too low in each. On the same structures the error was 0.26 eV (77%) in HSE06-D3(BJ), 0.21 eV (62%) in rev-vdW-DF2, 0.19 eV (57%) in RPBE. An apparent activation energy of sticking is only a rough measure of the saddle's energy from the gas. RPBE has no dispersion term, so can put a state that dispersion binds, as it does a large adsorbed molecule, far too high. The methods' agreement is therefore also counted without it. A value “on a cluster” is a hybrid's on the slab, corrected to the named method on a cluster that is cut from it, and so isn't independent of that hybrid's."}], "members": [{"member": "at neighbouring atoms of two dimers in one row (bare Si and bare Ge)", "r²SCAN+rVV10": 1.11, "HSE06-D3(BJ)": 1.09, "rev-vdW-DF2": 1.17, "RPBE": 1.1}, {"member": "at the two atoms of one dimer (bare Si and bare Ge)", "r²SCAN+rVV10": 1.37, "CCSD(T) on a cluster": 1.46, "HSE06-D3(BJ)": 1.35, "rev-vdW-DF2": 1.36, "RPBE": 1.54, "ωB97M-V": 1.43}], "agreement": {"margin": 0.03, "all methods but RPBE and CCSD(T) on a cluster": {"on_each_member's_sign": {"agree": 2, "disagree": 0}, "on_each_pair's_order": {"agree": 1, "disagree": 0}}, "all methods": {"on_each_member's_sign": {"agree": 2, "disagree": 0}, "on_each_pair's_order": {"agree": 1, "disagree": 0}}, "HSE06-D3(BJ) against r²SCAN+rVV10": {"on_each_member's_sign": {"agree": 2, "disagree": 0}, "on_each_pair's_order": {"agree": 1, "disagree": 0}, "mean_difference": -0.02, "mean_absolute_difference_as_percent_of_the_mean_size": 1.6, "mean_absolute_difference_in_changes_between_members_as_percent_of_their_mean_size": 0.0}, "rev-vdW-DF2 against r²SCAN+rVV10": {"on_each_member's_sign": {"agree": 2, "disagree": 0}, "on_each_pair's_order": {"agree": 1, "disagree": 0}, "mean_difference": 0.025, "mean_absolute_difference_as_percent_of_the_mean_size": 2.8, "mean_absolute_difference_in_changes_between_members_as_percent_of_their_mean_size": 26.9}, "RPBE against r²SCAN+rVV10": {"on_each_member's_sign": {"agree": 2, "disagree": 0}, "on_each_pair's_order": {"agree": 1, "disagree": 0}, "mean_difference": 0.08, "mean_absolute_difference_as_percent_of_the_mean_size": 7.3, "mean_absolute_difference_in_changes_between_members_as_percent_of_their_mean_size": 69.2}}}, {"quantity": "the saddle's energy from the gas, in eV", "methods_and_checks": [{"for": ["at neighbouring atoms of two dimers in one row (bare Si and bare Ge)"], "about": "Plane-wave PAW DFT on slabs in the DFT code, with no zero-point terms. A learned potential proposed the structures, r²SCAN+rVV10 converged them, and any other method is a single point on those. This sort of step missed our check against measurements. Against 3 measured activation energies of hydrides' and HCl's sticking on Si(001) and Ge(001), with zero-point terms added and the lowest of our mechanisms for each, r²SCAN+rVV10 was off by 0.33 eV on average (98% of their mean size), and too low in each. On the same structures the error was 0.26 eV (77%) in HSE06-D3(BJ), 0.21 eV (62%) in rev-vdW-DF2, 0.19 eV (57%) in RPBE. An apparent activation energy of sticking is only a rough measure of the saddle's energy from the gas. RPBE has no dispersion term, so can put a state that dispersion binds, as it does a large adsorbed molecule, far too high. The methods' agreement is therefore also counted without it."}, {"for": ["at the two atoms of one dimer (bare Si and bare Ge)"], "about": "Plane-wave PAW DFT on slabs in the DFT code, with no zero-point terms. A learned potential proposed the structures, r²SCAN+rVV10 converged them, and any other method is a single point on those. This sort of step missed our check against measurements. Against 3 measured activation energies of hydrides' and HCl's sticking on Si(001) and Ge(001), with zero-point terms added and the lowest of our mechanisms for each, r²SCAN+rVV10 was off by 0.33 eV on average (98% of their mean size), and too low in each. On the same structures the error was 0.26 eV (77%) in HSE06-D3(BJ), 0.21 eV (62%) in rev-vdW-DF2, 0.19 eV (57%) in RPBE. An apparent activation energy of sticking is only a rough measure of the saddle's energy from the gas. RPBE has no dispersion term, so can put a state that dispersion binds, as it does a large adsorbed molecule, far too high. The methods' agreement is therefore also counted without it. A value “on a cluster” is a hybrid's on the slab, corrected to the named method on a cluster that is cut from it, and so isn't independent of that hybrid's."}], "members": [{"member": "at neighbouring atoms of two dimers in one row (bare Si and bare Ge)", "r²SCAN+rVV10": 0.61, "HSE06-D3(BJ)": 0.46, "rev-vdW-DF2": 0.5, "RPBE": 1.09}, {"member": "at the two atoms of one dimer (bare Si and bare Ge)", "r²SCAN+rVV10": 0.82, "CCSD(T) on a cluster": 0.91, "HSE06-D3(BJ)": 0.69, "rev-vdW-DF2": 0.84, "RPBE": 1.54, "ωB97M-V": 0.8}], "agreement": {"margin": 0.03, "all methods but RPBE and CCSD(T) on a cluster": {"on_each_member's_sign": {"agree": 2, "disagree": 0}, "on_each_pair's_order": {"agree": 1, "disagree": 0}}, "all methods": {"on_each_member's_sign": {"agree": 2, "disagree": 0}, "on_each_pair's_order": {"agree": 1, "disagree": 0}}, "HSE06-D3(BJ) against r²SCAN+rVV10": {"on_each_member's_sign": {"agree": 2, "disagree": 0}, "on_each_pair's_order": {"agree": 1, "disagree": 0}, "mean_difference": -0.14, "mean_absolute_difference_as_percent_of_the_mean_size": 19.6, "mean_absolute_difference_in_changes_between_members_as_percent_of_their_mean_size": 9.5}, "rev-vdW-DF2 against r²SCAN+rVV10": {"on_each_member's_sign": {"agree": 2, "disagree": 0}, "on_each_pair's_order": {"agree": 1, "disagree": 0}, "mean_difference": -0.045, "mean_absolute_difference_as_percent_of_the_mean_size": 9.1, "mean_absolute_difference_in_changes_between_members_as_percent_of_their_mean_size": 61.9}, "RPBE against r²SCAN+rVV10": {"on_each_member's_sign": {"agree": 2, "disagree": 0}, "on_each_pair's_order": {"agree": 1, "disagree": 0}, "mean_difference": 0.6, "mean_absolute_difference_as_percent_of_the_mean_size": 83.9, "mean_absolute_difference_in_changes_between_members_as_percent_of_their_mean_size": 114.3}}}, {"quantity": "the adsorption energy, in eV", "methods_and_checks": [{"for": ["at neighbouring atoms of two dimers in one row (bare Si and bare Ge)"], "about": "Plane-wave PAW DFT on slabs in the DFT code, with no zero-point terms. A learned potential proposed the structures, r²SCAN+rVV10 converged them, and any other method is a single point on those. This sort of step missed our check against measurements. Against 3 measured activation energies of hydrides' and HCl's sticking on Si(001) and Ge(001), with zero-point terms added and the lowest of our mechanisms for each, r²SCAN+rVV10 was off by 0.33 eV on average (98% of their mean size), and too low in each. On the same structures the error was 0.26 eV (77%) in HSE06-D3(BJ), 0.21 eV (62%) in rev-vdW-DF2, 0.19 eV (57%) in RPBE. An apparent activation energy of sticking is only a rough measure of the saddle's energy from the gas. RPBE has no dispersion term, so can put a state that dispersion binds, as it does a large adsorbed molecule, far too high. The methods' agreement is therefore also counted without it."}, {"for": ["at the two atoms of one dimer (bare Si and bare Ge)"], "about": "Plane-wave PAW DFT on slabs in the DFT code, with no zero-point terms. A learned potential proposed the structures, r²SCAN+rVV10 converged them, and any other method is a single point on those. This sort of step missed our check against measurements. Against 3 measured activation energies of hydrides' and HCl's sticking on Si(001) and Ge(001), with zero-point terms added and the lowest of our mechanisms for each, r²SCAN+rVV10 was off by 0.33 eV on average (98% of their mean size), and too low in each. On the same structures the error was 0.26 eV (77%) in HSE06-D3(BJ), 0.21 eV (62%) in rev-vdW-DF2, 0.19 eV (57%) in RPBE. An apparent activation energy of sticking is only a rough measure of the saddle's energy from the gas. RPBE has no dispersion term, so can put a state that dispersion binds, as it does a large adsorbed molecule, far too high. The methods' agreement is therefore also counted without it. A value “on a cluster” is a hybrid's on the slab, corrected to the named method on a cluster that is cut from it, and so isn't independent of that hybrid's."}], "members": [{"member": "at neighbouring atoms of two dimers in one row (bare Si and bare Ge)", "r²SCAN+rVV10": -0.5, "HSE06-D3(BJ)": -0.63, "rev-vdW-DF2": -0.67, "RPBE": -0.01}, {"member": "at the two atoms of one dimer (bare Si and bare Ge)", "r²SCAN+rVV10": -0.54, "CCSD(T) on a cluster": -0.55, "HSE06-D3(BJ)": -0.66, "rev-vdW-DF2": -0.51, "RPBE": 0.13, "ωB97M-V": -0.63}], "agreement": {"margin": 0.03, "all methods but RPBE and CCSD(T) on a cluster": {"on_each_member's_sign": {"agree": 2, "disagree": 0}, "on_each_pair's_order": {"agree": 0, "disagree": 1}}, "all methods": {"on_each_member's_sign": {"agree": 0, "disagree": 1, "too_close_to_tell": 1}, "on_each_pair's_order": {"agree": 0, "disagree": 1}}, "HSE06-D3(BJ) against r²SCAN+rVV10": {"on_each_member's_sign": {"agree": 2, "disagree": 0}, "on_each_pair's_order": {"agree": 0, "disagree": 0, "too_close_to_tell": 1}, "mean_difference": -0.125, "mean_absolute_difference_as_percent_of_the_mean_size": 24.0, "mean_absolute_difference_in_changes_between_members_as_percent_of_their_mean_size": 25.0}, "rev-vdW-DF2 against r²SCAN+rVV10": {"on_each_member's_sign": {"agree": 2, "disagree": 0}, "on_each_pair's_order": {"agree": 0, "disagree": 1}, "mean_difference": -0.07, "mean_absolute_difference_as_percent_of_the_mean_size": 19.2, "mean_absolute_difference_in_changes_between_members_as_percent_of_their_mean_size": 500.0}, "RPBE against r²SCAN+rVV10": {"on_each_member's_sign": {"agree": 0, "disagree": 1, "too_close_to_tell": 1}, "on_each_pair's_order": {"agree": 0, "disagree": 1}, "mean_difference": 0.58, "mean_absolute_difference_as_percent_of_the_mean_size": 111.5, "mean_absolute_difference_in_changes_between_members_as_percent_of_their_mean_size": 450.0}}}, {"quantity": "the reaction energy, in eV", "methods_and_checks": [{"for": ["at neighbouring atoms of two dimers in one row (bare Si and bare Ge)"], "about": "Plane-wave PAW DFT on slabs in the DFT code, with no zero-point terms. A learned potential proposed the structures, r²SCAN+rVV10 converged them, and any other method is a single point on those. This sort of step missed our check against measurements. Against 3 measured activation energies of hydrides' and HCl's sticking on Si(001) and Ge(001), with zero-point terms added and the lowest of our mechanisms for each, r²SCAN+rVV10 was off by 0.33 eV on average (98% of their mean size), and too low in each. On the same structures the error was 0.26 eV (77%) in HSE06-D3(BJ), 0.21 eV (62%) in rev-vdW-DF2, 0.19 eV (57%) in RPBE. An apparent activation energy of sticking is only a rough measure of the saddle's energy from the gas. RPBE has no dispersion term, so can put a state that dispersion binds, as it does a large adsorbed molecule, far too high. The methods' agreement is therefore also counted without it."}, {"for": ["at the two atoms of one dimer (bare Si and bare Ge)"], "about": "Plane-wave PAW DFT on slabs in the DFT code, with no zero-point terms. A learned potential proposed the structures, r²SCAN+rVV10 converged them, and any other method is a single point on those. This sort of step missed our check against measurements. Against 3 measured activation energies of hydrides' and HCl's sticking on Si(001) and Ge(001), with zero-point terms added and the lowest of our mechanisms for each, r²SCAN+rVV10 was off by 0.33 eV on average (98% of their mean size), and too low in each. On the same structures the error was 0.26 eV (77%) in HSE06-D3(BJ), 0.21 eV (62%) in rev-vdW-DF2, 0.19 eV (57%) in RPBE. An apparent activation energy of sticking is only a rough measure of the saddle's energy from the gas. RPBE has no dispersion term, so can put a state that dispersion binds, as it does a large adsorbed molecule, far too high. The methods' agreement is therefore also counted without it. A value “on a cluster” is a hybrid's on the slab, corrected to the named method on a cluster that is cut from it, and so isn't independent of that hybrid's."}], "members": [{"member": "at neighbouring atoms of two dimers in one row (bare Si and bare Ge)", "r²SCAN+rVV10": -2.32, "HSE06-D3(BJ)": -2.5, "rev-vdW-DF2": -2.27, "RPBE": -1.73}, {"member": "at the two atoms of one dimer (bare Si and bare Ge)", "r²SCAN+rVV10": -2.18, "CCSD(T) on a cluster": -2.28, "HSE06-D3(BJ)": -2.31, "rev-vdW-DF2": -1.93, "RPBE": -1.41, "ωB97M-V": -2.31}], "agreement": {"margin": 0.03, "all methods but RPBE and CCSD(T) on a cluster": {"on_each_member's_sign": {"agree": 2, "disagree": 0}, "on_each_pair's_order": {"agree": 1, "disagree": 0}}, "all methods": {"on_each_member's_sign": {"agree": 2, "disagree": 0}, "on_each_pair's_order": {"agree": 1, "disagree": 0}}, "HSE06-D3(BJ) against r²SCAN+rVV10": {"on_each_member's_sign": {"agree": 2, "disagree": 0}, "on_each_pair's_order": {"agree": 1, "disagree": 0}, "mean_difference": -0.155, "mean_absolute_difference_as_percent_of_the_mean_size": 6.9, "mean_absolute_difference_in_changes_between_members_as_percent_of_their_mean_size": 35.7}, "rev-vdW-DF2 against r²SCAN+rVV10": {"on_each_member's_sign": {"agree": 2, "disagree": 0}, "on_each_pair's_order": {"agree": 1, "disagree": 0}, "mean_difference": 0.15, "mean_absolute_difference_as_percent_of_the_mean_size": 6.7, "mean_absolute_difference_in_changes_between_members_as_percent_of_their_mean_size": 142.9}, "RPBE against r²SCAN+rVV10": {"on_each_member's_sign": {"agree": 2, "disagree": 0}, "on_each_pair's_order": {"agree": 1, "disagree": 0}, "mean_difference": 0.68, "mean_absolute_difference_as_percent_of_the_mean_size": 30.2, "mean_absolute_difference_in_changes_between_members_as_percent_of_their_mean_size": 128.6}}}]}